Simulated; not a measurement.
{"formula": "Ba2SbAs2", "space_group": "P4/mbm", "property": "orbital make-up of the electronic states", "method": {"name": "r²SCAN+rVV10, with Löwdin's projections of the states", "program": "our DFT code", "known_error": "In our tests on 61 crystals, our DFT code and VASP agreed within 0.05 eV on a centre and 1 point on a share nine times in ten, but another choice of orbitals often changes a share by 10 to 60% of itself, and typically moves a centre by 0.1 eV, or by 0.3 for an early metal's d and 0.7 for a metal's p."}, "notes": ["Our DFT code projects the states on free atoms' orbitals, made orthogonal by Löwdin's method, and our own script averages over energy, so counts and shares are approximate.", "A shell's centre is the mean energy of the middle 80% of its filled states, over all its element's atoms, and its marks are the means around their 10% and 90% points. Its count includes its share of the bonds, so a formally empty shell has one too.", "Energies are from the Fermi level, and states are counted down to −17 eV. A shell may have gaps between its marks, so its centre is a mean and needn't be a level. Weight in a distant band can pull a mark far out, and the centre too.", "Densities of states are of both spins, and are converged to about 5%, except beside narrow peaks and in dips. Those at the Fermi level are averaged over about 0.1 eV, so beside a steep edge they take in its tail.", "The rest of the states lies in shells that aren't named, such as most elements' outer s, or in no orbital, as between the atoms. Most metals' empty p shells aren't projected on, so their neighbours' counts and shares take in part of that weight.", "The empty d shell of Ba is projected on for the shares, and not for the counts.", "The d shell of Ba is wide enough to take in part of the neighbours' states, so its weight at the Fermi level can be too high.", "These states are calculated without spin–orbit coupling, which would split Ba 5p and Sb 5p."], "values": {"filled_shells": {"Ba 5p": {"electrons_per_atom": 6.0, "centre_eV": -13.82, "lower_mark_eV": -14.3, "upper_mark_eV": -12.9}, "Sb 5s": {"electrons_per_atom": 1.8, "centre_eV": -8.94, "lower_mark_eV": -10.1, "upper_mark_eV": -6.0}, "Sb 5p": {"electrons_per_atom": 3.8, "centre_eV": -2.2, "lower_mark_eV": -5.0, "upper_mark_eV": -0.3}, "As 4s": {"electrons_per_atom": 1.8, "centre_eV": -10.6, "lower_mark_eV": -13.2, "upper_mark_eV": -6.8}, "As 4p": {"electrons_per_atom": 4.1, "centre_eV": -2.78, "lower_mark_eV": -6.5, "upper_mark_eV": -1.1}}, "states_at_the_fermi_level_per_eV_per_atom": 0.56, "mean_states_per_eV_per_atom_in_ranges_from_the_fermi_level": {"−1.5 to 0 eV": 0.38, "−0.3 to 0 eV": 0.53, "0 to 0.3 eV": 0.62, "0 to 1.5 eV": 0.42}, "shares_at_the_fermi_level_percent": {"Sb 5p": 39, "As 4p": 28, "Ba 5d": 22, "As 4s": 5, "Sb 5s": 1, "the rest": 4}, "states_at_the_fermi_level_per_eV_per_atom_of_its_element": {"Ba 5d": 0.31, "Sb 5s": 0.041, "Sb 5p": 1.1, "As 4s": 0.063, "As 4p": 0.39}}, "structure": {"cell": {"a": 8.007, "c": 4.793}, "sites": [["Ba", "4g", 0.1837, 0.6837, 0], ["Sb", "2b", 0, 0, 0.5], ["As", "4h", 0.3897, 0.8897, 0.5]], "relaxed_in": "r²SCAN+rVV10", "starting_structure": "a calculated one from the Alexandria database"}, "ground_state": {"method": "r²SCAN+rVV10", "program": "our DFT code", "energy_above_hull_meV_per_atom": 87, "magnetic_order": "none"}, "notes_on_the_results": {"notes": ["Within 1.5 eV of the Fermi level the density of states, per eV and atom and averaged over about 0.1 eV, is highest (0.83) at the lower end of that range. Within 1.5 eV of the Fermi level it is lowest (0.17) at +0.50 eV."]}, "run_times": {"this_property": ["Our DFT code, r²SCAN+rVV10 single point with density of states, 2 runs (10 atoms, 200 k-points, 896-point k-mesh for the density of states): 17 s each on 16 vCPUs (AMD EPYC).", "Of these, the runs added for the analysis of the shells (methods run: r²SCAN+rVV10) used 4.5 vCPU-minutes.", "Of these, the runs added for the analysis of the Fermi level (methods run: r²SCAN+rVV10) used 4.5 vCPU-minutes.", "A calculation may also rest on runs that weren't added for it."]}}